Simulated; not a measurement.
{"title": "SiH₂* → SiH* + H*, bridging the two atoms of one dimer (Si and Si) on Si(001)-2×1, with one Ge atom in the nearest like top site that isn't bonded to the site", "sort": "decomposition of an adsorbed fragment", "process": "epitaxy on Si from the vapour, or its doping, pretreatment or contamination", "equation": "SiH₂* → SiH* + H*", "surface": "Si(001)-2×1, with one Ge atom in the nearest like top site that isn't bonded to the site: rows of dimers, eight to a cell. It is clean but for the reacting site. The site is the two atoms of one dimer (Si and Si), which the group bridges. In the equation, * marks a group on the surface.", "series": [{"series": "decomposition of an adsorbed fragment, as a guest atom changes (reaction: SiH₂* → SiH* + H*; crystal: Si; face: (001)-2×1; cover of the other sites: none; bridging the two atoms of one dimer (Si and Si))", "what_changes": "a guest atom", "here": "with one Ge atom in the nearest like top site that isn't bonded to the site"}, {"series": "decomposition of an adsorbed fragment, as the site changes (reaction: SiH₂* → SiH* + H*; crystal: Si; face: (001)-2×1; cover of the other sites: none; a guest atom: with one Ge atom in the nearest like top site that isn't bonded to the site)", "what_changes": "the site", "here": "bridging the two atoms of one dimer (Si and Si)"}], "method": {"slab": "The slab has 7 atomic layers, and was built at the bulk's r²SCAN+rVV10 lattice constants. Its lowest two layers are held, as is the underside's ending of H. The top's reconstruction and cover were chosen, and weren't tested against others. For this record DFT relaxed all but the 64 held atoms of the slab's 147 (GeSi₁₁₂H₃₄), in a periodic cell of 15.37 by 15.37 Å at 90° (2.36 nm²) that is 25 Å high.", "dft": "Plane-wave PAW DFT in our DFT code, with a cutoff of 510 eV (around which the plane waves fade out), the single k-point (0.25, 0.25), Gaussian smearing of 0.02 eV and a dipole correction. Structures were converged on r²SCAN+rVV10's own forces, to 0.03 eV/Å unless a doubt says otherwise, by our optimiser, in which a learned potential only chooses the next point. Each energy is then a single point with a search for lower electronic states, magnetic ones included. The values in HSE06-D3(BJ), rev-vdW-DF2 and RPBE are such single points on r²SCAN+rVV10's structures, and not those methods' own minima or saddles. RPBE has no dispersion term, so can put a state that dispersion binds, as it does a large adsorbed molecule, far too high. The values on a finer k-mesh are single points on the same structures. VASP 6.6.1 repeated r²SCAN+rVV10's single points, with its own PAW datasets and a cutoff of 600 eV.", "search": "Paths were searched with the potential PET-MAD (PET-MAD-S 1.6, learned from r²SCAN without spin), with D3(BJ) added. From 4 choices of reacting atoms it relaxed 98 poses with the bonds half made, tried to climb from 7 of them to saddles, and drove the bonds from 10 other starts, and found 14 paths, repeats included. The choices were of these sorts: the group's H moves to a surface Ge atom that is two bonds from its site; the group's H moves to a surface Si atom that is two bonds from its site. 4 of the lowest paths were then tried in DFT. The record gives one that runs downhill from the gas if there is one, and otherwise the lowest, preferring those without side reactions. Each saddle has a negative curvature in DFT, and was followed down on both sides. A lower path, or another reaction altogether, may exist.", "zero_point_terms": "They are harmonic, from the vibrations of 9 atoms at and around the reacting bonds, with all the others held. Each is for r²SCAN+rVV10's own states, and needn't suit a method whose value is between others.", "warnings": "The optimiser's points go through the program's interface for dynamics, which can warn of a trajectory's energy whenever the search jumps to an unrelated structure. A real change of electronic state at a given structure shows against its single point, and is then listed as a doubt."}, "known_errors": ["This sort of step missed our check against measurements. Against a barrier that we estimated from the measured lifetime of SiH₃ on Si(001) and an assumed prefactor, with zero-point terms added and the lowest of our mechanisms, r²SCAN+rVV10 was 0.34 eV too low (36% of its size). On the same structures the error was 0.34 eV (37%) in HSE06-D3(BJ), 0.53 eV (56%) in rev-vdW-DF2, 0.40 eV (43%) in RPBE.", "In 94 random steps of this kind, a second search with two to four times the tries found a path more than 0.1 eV lower, or one with no barrier, in 6, where barriers averaged 1.0 eV. Six slower ones hadn't ended, and neither search can find a mechanism that wasn't among its routes.", "On our structures, mostly of non-metals, VASP's single points repeated 133 of r²SCAN+rVV10's barriers to 0.008 eV on average (1% of their mean size), and 159 reaction energies to 0.012 eV (1%). A finer k-mesh moved such values by under 0.01 eV on average (under 1%), and by 0.17 eV at most.", "Energies are electronic ones, extrapolated to no smearing, with no zero-point, thermal or entropy terms and no spin–orbit coupling. They hold for this slab and coverage, and the slab's size wasn't varied for this case."], "doubts": ["Some of these results are doubtful; see the notes after them."], "reacting_bonds": {"site_and_mechanism": "the group's H moves to a surface Si atom that is two bonds from its site", "bonds_to_form": ["H146–Si15"], "bonds_to_break": ["Si145–H146"]}, "outcome": "One saddle was found on the path.", "values": [{"quantity": "barrier", "definition": "The energy of the saddle less that of the surface before the step.", "eV": {"r²SCAN+rVV10": 1.09, "HSE06-D3(BJ)": 1.2, "rev-vdW-DF2": 1.01, "RPBE": 1.04, "r²SCAN+rVV10 on a finer k-mesh": 1.09, "r²SCAN+rVV10 in VASP": 1.1}, "agreement": "The slab's 3 methods with dispersion span 0.19 eV, or 17% of r²SCAN+rVV10's value.", "zero_point_term_to_add_eV": {"r²SCAN+rVV10": -0.1}}, {"quantity": "reverse barrier", "definition": "The energy of the saddle less that of the path's end.", "eV": {"r²SCAN+rVV10": 1.02, "HSE06-D3(BJ)": 1.06, "rev-vdW-DF2": 0.84, "RPBE": 0.83, "r²SCAN+rVV10 on a finer k-mesh": 1.02, "r²SCAN+rVV10 in VASP": 1.03}, "agreement": "The slab's 3 methods with dispersion span 0.22 eV, or 22% of r²SCAN+rVV10's value.", "zero_point_term_to_add_eV": {"r²SCAN+rVV10": -0.08}}, {"quantity": "reaction energy", "definition": "The energy of the path's end less that of the surface before the step. It's negative where the step releases energy. The product is the minimum in which this path ends, and may not be the lowest.", "eV": {"r²SCAN+rVV10": 0.07, "HSE06-D3(BJ)": 0.14, "rev-vdW-DF2": 0.17, "RPBE": 0.21, "r²SCAN+rVV10 on a finer k-mesh": 0.07, "r²SCAN+rVV10 in VASP": 0.07}, "agreement": "The slab's 3 methods with dispersion agree on the sign, and span 0.10 eV. RPBE, without dispersion, has the same sign as r²SCAN+rVV10.", "zero_point_term_to_add_eV": {"r²SCAN+rVV10": -0.02}}], "rate_constants": {"about": "log₁₀ of rates in s⁻¹ over one saddle at one site, by harmonic transition-state theory. Each takes its method's energies, and r²SCAN+rVV10's quantum vibrations of the atoms that the zero-point terms cover, with those under 50 cm⁻¹ raised to that. The spread is that of the methods with dispersion. It isn't the whole error, since tunnelling, other paths, anharmonic motion and the other atoms' entropy are left out. None is given where a barrier is too low for the theory, or from a molecule that the method binds by under 3kT. They haven't been checked against measurements, and aren't rates of growth or etching.", "tables": [{"of": "From the surface before the step over the saddle.", "rates": [{"celsius": 400, "log10_per_second": {"r²SCAN+rVV10": 5.3, "HSE06-D3(BJ)": 4.5, "rev-vdW-DF2": 6.0, "RPBE": 5.7}, "spread_in_decades": 1.5}, {"celsius": 600, "log10_per_second": {"r²SCAN+rVV10": 7.1, "HSE06-D3(BJ)": 6.5, "rev-vdW-DF2": 7.6, "RPBE": 7.4}, "spread_in_decades": 1.1}, {"celsius": 800, "log10_per_second": {"r²SCAN+rVV10": 8.2, "HSE06-D3(BJ)": 7.7, "rev-vdW-DF2": 8.6, "RPBE": 8.5}, "spread_in_decades": 0.9}, {"celsius": 1000, "log10_per_second": {"r²SCAN+rVV10": 9.0, "HSE06-D3(BJ)": 8.5, "rev-vdW-DF2": 9.3, "RPBE": 9.2}, "spread_in_decades": 0.8}]}, {"of": "Backwards from the path's end over the saddle.", "rates": [{"celsius": 400, "log10_per_second": {"r²SCAN+rVV10": 5.8, "HSE06-D3(BJ)": 5.5, "rev-vdW-DF2": 7.1, "RPBE": 7.2}, "spread_in_decades": 1.6}, {"celsius": 600, "log10_per_second": {"r²SCAN+rVV10": 7.4, "HSE06-D3(BJ)": 7.2, "rev-vdW-DF2": 8.5, "RPBE": 8.5}, "spread_in_decades": 1.3}, {"celsius": 800, "log10_per_second": {"r²SCAN+rVV10": 8.5, "HSE06-D3(BJ)": 8.3, "rev-vdW-DF2": 9.4, "RPBE": 9.4}, "spread_in_decades": 1.1}, {"celsius": 1000, "log10_per_second": {"r²SCAN+rVV10": 9.2, "HSE06-D3(BJ)": 9.1, "rev-vdW-DF2": 9.9, "RPBE": 10.0}, "spread_in_decades": 0.8}]}]}, "notes": ["A separate search over sites and conformers found no product of this equation alone that lies more than 0.05 eV below this path's.", "HSE06-D3(BJ)'s values are less sure, since the program warned of the surface before the step, the saddle and the path's end (dispersion reference change)."], "states": {"about": "All of these are r²SCAN+rVV10's, unless a key names another method. An atom's number is its place in the cell, and a bonded neighbour is any atom within about 1.3 times the sum of the covalent radii, which at a saddle can be a mere contact. Energies count from the surface before the step, with any arriving gas far away. An imaginary wavenumber is from DFT's curvature along a direction that the optimiser's model gave, so its size is a lower limit. Stiff vibrations are the harmonic ones above 1300 cm⁻¹, of the atoms around the reacting bonds alone. Bader's charges are left out where their basins were doubtful, and on a slab with covalent bonds between like atoms, where their signs can mislead. Löwdin's are on another scale, and are too positive by the electrons that their orbitals miss, as their mean shows. Atoms' moments are Hirshfeld's. A slab's gap and edges are those of the whole thin slab at its k-points, surface states and underside included, so they aren't the material's own. Those points omit Γ, so they can overstate even the slab's gap, and serve only to compare states. The dipole is the whole cell's, and is positive where its positive end is on top.", "in_order": [{"state": "the surface before the step", "is": "a minimum", "energy_eV": 0.0, "lengths_Å": {"H146–Si15": 3.81, "Si145–H146": 1.48}, "stiff_vibrations_per_cm": [2197, 2225], "bonded_neighbours_Å": {"Si15": "Si16 2.32, Si31 2.38, Si27 2.38", "Si145": "H146 1.48, H147 1.48, Si12 2.32, Si11 2.32", "H146": "Si145 1.48"}, "loewdin_charges_e": {"Si15": -0.14, "Si145": 0.35, "H146": -0.04, "mean of all atoms": 0.04}, "gap_eV": {"r²SCAN+rVV10": 0.63, "HSE06-D3(BJ)": 1.01}, "band_edges_from_the_vacuum_eV": {"r²SCAN+rVV10": {"highest_filled": -5.23, "lowest_empty": -4.6}, "HSE06-D3(BJ)": {"highest_filled": -5.4, "lowest_empty": -4.39}}, "dipole_e_Å": -0.15}, {"state": "the path's start", "is": "a minimum", "energy_eV": 0.0, "lengths_Å": {"H146–Si15": 3.81, "Si145–H146": 1.48}}, {"state": "the saddle", "is": "a saddle", "energy_eV": 1.09, "lengths_Å": {"H146–Si15": 1.66, "Si145–H146": 2.05}, "angles_deg": {"Si145–H146–Si15": 134}, "imaginary_wavenumber_per_cm": 830, "stiff_vibrations_per_cm": [2115], "bonded_neighbours_Å": {"Si15": "H146 1.66, Si27 2.37, Si16 2.37, Si31 2.41", "Si145": "H147 1.50, Si11 2.30, Si12 2.34", "H146": "Si15 1.66"}, "loewdin_charges_e": {"Si15": 0.02, "Si145": 0.13, "H146": -0.01, "mean of all atoms": 0.04}, "gap_eV": {"r²SCAN+rVV10": 0.34, "HSE06-D3(BJ)": 0.64}, "dipole_e_Å": -0.21}, {"state": "the path's end", "is": "a minimum", "energy_eV": 0.07, "lengths_Å": {"H146–Si15": 1.49, "Si145–H146": 4.25}, "stiff_vibrations_per_cm": [2037, 2172], "bonded_neighbours_Å": {"Si15": "H146 1.49, Si31 2.35, Si27 2.36, Si16 2.39", "Si145": "H147 1.52, Si12 2.32, Si11 2.33", "H146": "Si15 1.49"}, "loewdin_charges_e": {"Si15": 0.18, "Si145": 0.05, "H146": -0.04, "mean of all atoms": 0.04}, "moments_muB": {"cell": 0.0, "Si16": -0.56, "Si145": 0.32, "Si11": 0.16, "Si12": 0.16}, "gap_eV": {"r²SCAN+rVV10": 0.56, "HSE06-D3(BJ)": 0.91}, "dipole_e_Å": -0.27}]}, "structures": {"about": "Positions in Å of the reacting groups and the atoms that hold them, with the vacuum along +z. The slab is periodic in its plane, so two bonded atoms may be printed a cell apart. The minima and saddles are r²SCAN+rVV10's.", "the path's start": "Si11 8.32 7.68 14.88; Si12 10.76 7.68 14.91; Si15 8.26 11.53 15.26; Si16 10.48 11.58 14.56; Si27 7.81 9.71 13.80; Si31 7.78 13.35 13.81; Si145 9.52 7.68 16.87; H146 9.55 8.90 17.70; H147 9.55 6.44 17.68", "the saddle": "Si11 8.31 7.69 14.92; Si12 10.76 7.83 15.04; Si15 8.39 11.39 15.15; Si16 10.67 11.59 14.52; Si27 7.80 9.61 13.69; Si31 7.72 13.34 13.89; Si145 9.38 8.55 16.77; H146 8.66 10.44 16.49; H147 9.36 7.75 18.04", "the path's end": "Si11 8.32 7.67 14.93; Si12 10.86 7.69 14.95; Si15 8.42 11.53 15.00; Si16 10.81 11.54 14.93; Si27 7.79 9.63 13.77; Si31 7.78 13.42 13.76; Si145 9.58 7.69 16.89; H146 7.87 11.55 16.39; H147 9.59 6.19 17.08"}, "notes_on_the_results": {"doubts": ["A lower electronic state turned up at the path's end, and was relaxed there. The path itself was followed in a higher one."]}, "run_times": ["relaxations with the learned potential PET-MAD and D3(BJ) (147 atoms): 29 s on 8 vCPUs (Intel Xeon).", "r²SCAN+rVV10 relaxation in our DFT code, with the learned potential PET-MAD choosing the steps, 12 runs (147 atoms): 54 to 471 s each on 16 vCPUs (AMD EPYC, Intel Xeon).", "r²SCAN+rVV10 single point in our DFT code, with a search for lower electronic states, 15 runs (147 atoms): 141 to 724 s each on 16 vCPUs (AMD EPYC, Intel Xeon).", "search for the step's paths with the learned potential PET-MAD and D3(BJ) (147 atoms): 920 s on 16 vCPUs (AMD EPYC).", "r²SCAN+rVV10 search for saddles and their ends in our DFT code, with the learned potential PET-MAD choosing the steps (147 atoms): 956 s on 16 vCPUs (AMD EPYC).", "rev-vdW-DF2 single point in our DFT code, with a search for lower electronic states (147 atoms): 55 s on 16 vCPUs (AMD EPYC).", "RPBE single point in our DFT code, with a search for lower electronic states (147 atoms): 44 s on 16 vCPUs (AMD EPYC).", "HSE06-D3(BJ) single point in our DFT code, with a search for lower electronic states (147 atoms): 20 s on one H200.", "r²SCAN+rVV10 single point in our DFT code, with a search for lower electronic states (147 atoms): 208 s on 32 vCPUs (AMD EPYC).", "rev-vdW-DF2 single points on 2 structures in our DFT code, with a search for lower electronic states (147 atoms): 247 s on 16 vCPUs (AMD EPYC).", "RPBE single points on 2 structures in our DFT code, with a search for lower electronic states (147 atoms): 137 s on 16 vCPUs (AMD EPYC).", "HSE06-D3(BJ) single points on 2 structures in our DFT code, with a search for lower electronic states (147 atoms): 59 s on one H200.", "r²SCAN+rVV10 single points on 2 structures in our DFT code, with a search for lower electronic states (147 atoms): 731 s on 32 vCPUs (AMD EPYC).", "r²SCAN+rVV10 force constants by finite differences in our DFT code, 3 runs (147 atoms): 491 to 1,854 s each on 16 vCPUs (AMD EPYC).", "search for the lowest product with the learned potential PET-MAD and D3(BJ) (147 atoms): 305 s on 16 vCPUs (AMD EPYC)."]}